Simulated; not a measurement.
{"series": "Guests at the coincidence interface of Rh(111) with Si-terminated 3C-SiC(111)", "what_changes": "the guest", "about": "These values are gathered from the members' own records, and the series may have further members that aren't given here. A pair of members is compared in the methods that have both. The methods disagree on it if two put it in opposite orders, each by more than any stated margin, and it's otherwise too close to tell if one is within that margin. Signs are counted likewise. A percentage is null where the mean size is within the margin. Agreement between methods doesn't show that they're right.", "quantities": [{"quantity": "segregation energy, in eV: the guest's lowest form at the interface less its lowest in the bulk, so negative where it's bound", "methods_and_checks": [{"for": ["B", "C", "N", "O", "F", "Mg", "Al", "Si", "P", "S", "Cl", "Ti", "Ni", "Cu", "Zn", "Zr", "Mo", "Ru", "Ag", "Sn", "Ta", "W"], "about": "r²SCAN relaxations, from a learned potential's search, with the other methods as single points on those structures, scaled to their own lattices. They're at 0 K, with one guest in a small periodic cell. In our tests on 6 cases at interfaces, twice the area moved the lowest segregation energy by 0.04 eV on average (8% of the mean size, and at most 0.11 eV), and the change in the work of separation by 0.07 eV on average (8% of the mean size, and at most 0.18 eV). Harder searches on other potentials found a form over 0.05 eV lower, in the bulk or at the interface, in none of 20 random cases, and on the faces in 4 of 20. None of those tests had a compound wire or SiO2. Too few measurements could be compared to pass or fail our segregation energies at interfaces. Against the only one, a loosely measured enthalpy at Al's interface with Al₂O₃, r²SCAN bound the guest too weakly, by 57% of the measured size."}, {"for": ["Mn", "Co"], "about": "r²SCAN relaxations, from a learned potential's search, with the other methods as single points on those structures, scaled to their own lattices. They're at 0 K, with one guest in a small periodic cell. In our tests on 6 cases at interfaces, twice the area moved the lowest segregation energy by 0.04 eV on average (8% of the mean size, and at most 0.11 eV), and the change in the work of separation by 0.07 eV on average (8% of the mean size, and at most 0.18 eV). Harder searches on other potentials found a form over 0.05 eV lower, in the bulk or at the interface, in none of 20 random cases, and on the faces in 4 of 20. None of those tests had a compound wire or SiO2. Too few measurements could be compared to pass or fail our segregation energies at interfaces. Against the only one, a loosely measured enthalpy at Al's interface with Al₂O₃, r²SCAN bound the guest too weakly, by 57% of the measured size."}], "members": [{"member": "B", "RPBE": -0.29}, {"member": "C", "r²SCAN": -0.39, "PBEsol": -0.36, "RPBE": -0.36}, {"member": "N", "r²SCAN": -1.06, "PBEsol": -0.85, "RPBE": -0.93}, {"member": "O", "r²SCAN": -1.93, "PBEsol": -1.74, "RPBE": -1.85}, {"member": "F", "r²SCAN": -2.29, "PBEsol": -2.12, "RPBE": -2.17}, {"member": "Mg", "r²SCAN": -0.33}, {"member": "Al"}, {"member": "Si", "note": "In PBEsol, at the interface, there's no value. Another form or spin state lies over 0.05 eV below r²SCAN's lowest there, in that method.", "RPBE": -0.11}, {"member": "P", "r²SCAN": -0.68, "RPBE": -0.62}, {"member": "S", "r²SCAN": -0.72, "PBEsol": -0.62, "RPBE": -0.63}, {"member": "Cl", "r²SCAN": -1.13, "PBEsol": -0.94, "RPBE": -1.06}, {"member": "Ti", "r²SCAN": -0.11, "PBEsol": -0.13, "RPBE": -0.11}, {"member": "Mn", "r²SCAN": -0.18, "PBEsol": -0.01}, {"member": "Co", "note": "In PBEsol, at the interface, there's no value. Another form or spin state lies over 0.05 eV below r²SCAN's lowest there, in that method.", "RPBE": -0.01}, {"member": "Ni", "r²SCAN": -0.11}, {"member": "Cu", "r²SCAN": -0.24, "PBEsol": -0.21, "RPBE": -0.22}, {"member": "Zn", "r²SCAN": -0.17, "PBEsol": -0.13}, {"member": "Zr", "PBEsol": -0.36}, {"member": "Mo"}, {"member": "Ru", "r²SCAN": 0.0, "PBEsol": 0.0, "RPBE": 0.0}, {"member": "Ag", "r²SCAN": -0.37, "PBEsol": -0.35, "RPBE": -0.36}, {"member": "Sn"}, {"member": "Ta", "r²SCAN": -0.11, "PBEsol": -0.13}, {"member": "W"}]}, {"quantity": "change in the ideal work of separation, in eV for each guest, when the interface is parted into two free faces, with the guest on the face of the wire", "methods_and_checks": [{"for": ["B", "C", "N", "O", "F", "Mg", "Al", "Si", "P", "S", "Cl", "Ti", "Ni", "Cu", "Zn", "Zr", "Mo", "Ru", "Ag", "Sn", "Ta", "W"], "about": "r²SCAN relaxations, from a learned potential's search, with the other methods as single points on those structures, scaled to their own lattices. They're at 0 K, with one guest in a small periodic cell. In our tests on 6 cases at interfaces, twice the area moved the lowest segregation energy by 0.04 eV on average (8% of the mean size, and at most 0.11 eV), and the change in the work of separation by 0.07 eV on average (8% of the mean size, and at most 0.18 eV). Harder searches on other potentials found a form over 0.05 eV lower, in the bulk or at the interface, in none of 20 random cases, and on the faces in 4 of 20. None of those tests had a compound wire or SiO2. This sort missed its lab check, of the sign of a guest's effect on adhesion. With the guest in the lowest form that counted on either face, r²SCAN (in some cases r²SCAN+rVV10) had the right sign in 12 of 13 cases where it lowers a measured adhesion, and in 6 of 11 where it raises one (3 of 11 before we found values on oxides' faces unsound, and stopped counting them). With the guest kept on the wire's face those were 9 of 13 and 9 of 11. Most of the measurements are loose, and a bare face can be far more reactive than a real one."}, {"for": ["Mn", "Co"], "about": "r²SCAN relaxations, from a learned potential's search, with the other methods as single points on those structures, scaled to their own lattices. They're at 0 K, with one guest in a small periodic cell. In our tests on 6 cases at interfaces, twice the area moved the lowest segregation energy by 0.04 eV on average (8% of the mean size, and at most 0.11 eV), and the change in the work of separation by 0.07 eV on average (8% of the mean size, and at most 0.18 eV). Harder searches on other potentials found a form over 0.05 eV lower, in the bulk or at the interface, in none of 20 random cases, and on the faces in 4 of 20. None of those tests had a compound wire or SiO2. This sort missed its lab check, of the sign of a guest's effect on adhesion. With the guest in the lowest form that counted on either face, r²SCAN (in some cases r²SCAN+rVV10) had the right sign in 12 of 13 cases where it lowers a measured adhesion, and in 6 of 11 where it raises one (3 of 11 before we found values on oxides' faces unsound, and stopped counting them). With the guest kept on the wire's face those were 9 of 13 and 9 of 11. Most of the measurements are loose, and a bare face can be far more reactive than a real one."}], "members": [{"member": "B", "note": "A form on the faces that relaxed about 0.2 eV lower isn't counted, since in it the guest has sunk into the other material, or displaced one of its atoms. In r²SCAN, PBEsol and RPBE, on the faces, the cell without the guest is magnetic, and the guest can change its moments. The clean Rh parts more easily within itself, so this isn't where the joint would break, and its own atoms may also gain by staying on the other face. ", "PBEsol": -0.04, "RPBE": 0.04}, {"member": "C", "note": "In r²SCAN, PBEsol and RPBE, on the faces, the cell without the guest is magnetic, and the guest can change its moments. The clean Rh parts more easily within itself, so this isn't where the joint would break, and its own atoms may also gain by staying on the other face. ", "r²SCAN": -0.36, "PBEsol": -0.3}, {"member": "N", "note": "In r²SCAN, PBEsol and RPBE, on the faces, the cell without the guest is magnetic, and the guest can change its moments. The clean Rh parts more easily within itself, so this isn't where the joint would break, and its own atoms may also gain by staying on the other face. ", "r²SCAN": -1.16, "PBEsol": -1.38, "RPBE": -1.24}, {"member": "O", "note": "In r²SCAN, PBEsol and RPBE, on the faces, the cell without the guest is magnetic, and the guest can change its moments. The clean Rh parts more easily within itself, so this isn't where the joint would break, and its own atoms may also gain by staying on the other face. ", "PBEsol": -1.83, "RPBE": -1.41}, {"member": "F", "note": "In r²SCAN, PBEsol and RPBE, on the faces, the cell without the guest is magnetic, and the guest can change its moments. The clean Rh parts more easily within itself, so this isn't where the joint would break, and its own atoms may also gain by staying on the other face. ", "r²SCAN": -1.42, "PBEsol": -1.83, "RPBE": -1.43}, {"member": "Mg", "note": "In r²SCAN, PBEsol and RPBE, on the faces, the cell without the guest is magnetic, and the guest can change its moments. The clean Rh parts more easily within itself, so this isn't where the joint would break, and its own atoms may also gain by staying on the other face. ", "r²SCAN": -0.36, "PBEsol": -0.52, "RPBE": -0.3}, {"member": "Al", "note": "In r²SCAN, PBEsol and RPBE, on the faces, the cell without the guest is magnetic, and the guest can change its moments. The clean Rh parts more easily within itself, so this isn't where the joint would break, and its own atoms may also gain by staying on the other face. ", "r²SCAN": -0.22, "PBEsol": -0.18, "RPBE": -0.2}, {"member": "Si", "note": "In PBEsol, at the interface, there's no value. Another form or spin state lies over 0.05 eV below r²SCAN's lowest there, in that method. In r²SCAN, PBEsol and RPBE, on the faces, the cell without the guest is magnetic, and the guest can change its moments. The clean Rh parts more easily within itself, so this isn't where the joint would break, and its own atoms may also gain by staying on the other face. ", "r²SCAN": -0.49}, {"member": "P", "note": "In r²SCAN, PBEsol and RPBE, on the faces, the cell without the guest is magnetic, and the guest can change its moments. The clean Rh parts more easily within itself, so this isn't where the joint would break, and its own atoms may also gain by staying on the other face. ", "r²SCAN": -1.16, "PBEsol": -1.25, "RPBE": -1.13}, {"member": "S", "note": "In r²SCAN, PBEsol and RPBE, on the faces, the cell without the guest is magnetic, and the guest can change its moments. The clean Rh parts more easily within itself, so this isn't where the joint would break, and its own atoms may also gain by staying on the other face. ", "r²SCAN": -2.78, "PBEsol": -2.83, "RPBE": -2.69}, {"member": "Cl", "note": "In r²SCAN, PBEsol and RPBE, on the faces, the cell without the guest is magnetic, and the guest can change its moments. The clean Rh parts more easily within itself, so this isn't where the joint would break, and its own atoms may also gain by staying on the other face. ", "r²SCAN": -3.85, "PBEsol": -3.96, "RPBE": -3.67}, {"member": "Ti", "note": "In r²SCAN, PBEsol and RPBE, on the faces, the cell without the guest is magnetic, and the guest can change its moments. The clean Rh parts more easily within itself, so this isn't where the joint would break, and its own atoms may also gain by staying on the other face. ", "PBEsol": -0.29, "RPBE": -0.29}, {"member": "Mn", "r²SCAN": -0.13}, {"member": "Co", "r²SCAN": -0.19, "RPBE": -0.2}, {"member": "Ni", "note": "In r²SCAN, PBEsol and RPBE, on the faces, the cell without the guest is magnetic, and the guest can change its moments. The clean Rh parts more easily within itself, so this isn't where the joint would break, and its own atoms may also gain by staying on the other face. ", "r²SCAN": -0.11, "PBEsol": 0.03}, {"member": "Cu", "note": "In r²SCAN, PBEsol and RPBE, on the faces, the cell without the guest is magnetic, and the guest can change its moments. The clean Rh parts more easily within itself, so this isn't where the joint would break, and its own atoms may also gain by staying on the other face. ", "PBEsol": -0.22, "RPBE": -0.17}, {"member": "Zn", "note": "In r²SCAN, PBEsol and RPBE, on the faces, the cell without the guest is magnetic, and the guest can change its moments. The clean Rh parts more easily within itself, so this isn't where the joint would break, and its own atoms may also gain by staying on the other face. ", "r²SCAN": -0.4, "PBEsol": -0.5, "RPBE": -0.4}, {"member": "Zr", "note": "In r²SCAN, PBEsol and RPBE, on the faces, the cell without the guest is magnetic, and the guest can change its moments. The clean Rh parts more easily within itself, so this isn't where the joint would break, and its own atoms may also gain by staying on the other face. ", "r²SCAN": -0.11, "RPBE": -0.11}, {"member": "Mo", "note": "In r²SCAN, PBEsol and RPBE, on the faces, the cell without the guest is magnetic, and the guest can change its moments. The clean Rh parts more easily within itself, so this isn't where the joint would break, and its own atoms may also gain by staying on the other face. ", "r²SCAN": -0.28, "PBEsol": -0.26, "RPBE": -0.25}, {"member": "Ru", "note": "In r²SCAN, PBEsol and RPBE, on the faces, the cell without the guest is magnetic, and the guest can change its moments. The clean Rh parts more easily within itself, so this isn't where the joint would break, and its own atoms may also gain by staying on the other face. ", "PBEsol": -0.11}, {"member": "Ag", "note": "In r²SCAN, PBEsol and RPBE, on the faces, the cell without the guest is magnetic, and the guest can change its moments. The clean Rh parts more easily within itself, so this isn't where the joint would break, and its own atoms may also gain by staying on the other face. ", "r²SCAN": -0.72, "PBEsol": -0.73, "RPBE": -0.7}, {"member": "Sn", "note": "In r²SCAN, PBEsol and RPBE, on the faces, the cell without the guest is magnetic, and the guest can change its moments. The clean Rh parts more easily within itself, so this isn't where the joint would break, and its own atoms may also gain by staying on the other face. ", "r²SCAN": -1.27, "PBEsol": -1.39, "RPBE": -1.13}, {"member": "Ta", "note": "In r²SCAN, PBEsol and RPBE, on the faces, the cell without the guest is magnetic, and the guest can change its moments. The clean Rh parts more easily within itself, so this isn't where the joint would break, and its own atoms may also gain by staying on the other face. ", "PBEsol": -0.28}, {"member": "W", "note": "In r²SCAN, PBEsol and RPBE, on the faces, the cell without the guest is magnetic, and the guest can change its moments. The clean Rh parts more easily within itself, so this isn't where the joint would break, and its own atoms may also gain by staying on the other face. ", "r²SCAN": -0.3, "PBEsol": -0.28, "RPBE": -0.28}]}, {"quantity": "change in the ideal work of separation, in eV for each guest, when the interface is parted into two free faces, with the guest on the face of the other material", "methods_and_checks": [{"for": ["B", "C", "N", "O", "F", "Mg", "Al", "Si", "P", "S", "Cl", "Ti", "Ni", "Cu", "Zn", "Zr", "Mo", "Ru", "Ag", "Sn", "Ta", "W"], "about": "r²SCAN relaxations, from a learned potential's search, with the other methods as single points on those structures, scaled to their own lattices. They're at 0 K, with one guest in a small periodic cell. In our tests on 6 cases at interfaces, twice the area moved the lowest segregation energy by 0.04 eV on average (8% of the mean size, and at most 0.11 eV), and the change in the work of separation by 0.07 eV on average (8% of the mean size, and at most 0.18 eV). Harder searches on other potentials found a form over 0.05 eV lower, in the bulk or at the interface, in none of 20 random cases, and on the faces in 4 of 20. None of those tests had a compound wire or SiO2. This sort missed its lab check, of the sign of a guest's effect on adhesion. With the guest in the lowest form that counted on either face, r²SCAN (in some cases r²SCAN+rVV10) had the right sign in 12 of 13 cases where it lowers a measured adhesion, and in 6 of 11 where it raises one (3 of 11 before we found values on oxides' faces unsound, and stopped counting them). With the guest kept on the wire's face those were 9 of 13 and 9 of 11. Most of the measurements are loose, and a bare face can be far more reactive than a real one."}, {"for": ["Mn", "Co"], "about": "r²SCAN relaxations, from a learned potential's search, with the other methods as single points on those structures, scaled to their own lattices. They're at 0 K, with one guest in a small periodic cell. In our tests on 6 cases at interfaces, twice the area moved the lowest segregation energy by 0.04 eV on average (8% of the mean size, and at most 0.11 eV), and the change in the work of separation by 0.07 eV on average (8% of the mean size, and at most 0.18 eV). Harder searches on other potentials found a form over 0.05 eV lower, in the bulk or at the interface, in none of 20 random cases, and on the faces in 4 of 20. None of those tests had a compound wire or SiO2. This sort missed its lab check, of the sign of a guest's effect on adhesion. With the guest in the lowest form that counted on either face, r²SCAN (in some cases r²SCAN+rVV10) had the right sign in 12 of 13 cases where it lowers a measured adhesion, and in 6 of 11 where it raises one (3 of 11 before we found values on oxides' faces unsound, and stopped counting them). With the guest kept on the wire's face those were 9 of 13 and 9 of 11. Most of the measurements are loose, and a bare face can be far more reactive than a real one."}], "members": [{"member": "B", "note": "A form on the faces that relaxed about 0.2 eV lower isn't counted, since in it the guest has sunk into the other material, or displaced one of its atoms. In r²SCAN, PBEsol and RPBE, on the faces, the cell without the guest is magnetic, and the guest can change its moments. The clean Rh parts more easily within itself, so this isn't where the joint would break, and its own atoms may also gain by staying on the other face. "}, {"member": "C", "note": "In r²SCAN, PBEsol and RPBE, on the faces, the cell without the guest is magnetic, and the guest can change its moments. The clean Rh parts more easily within itself, so this isn't where the joint would break, and its own atoms may also gain by staying on the other face. ", "r²SCAN": 0.0, "PBEsol": -0.3}, {"member": "N", "note": "In r²SCAN, PBEsol and RPBE, on the faces, the cell without the guest is magnetic, and the guest can change its moments. The clean Rh parts more easily within itself, so this isn't where the joint would break, and its own atoms may also gain by staying on the other face. ", "r²SCAN": -1.81, "PBEsol": -2.3, "RPBE": -2.0}, {"member": "O", "note": "In r²SCAN, PBEsol and RPBE, on the faces, the cell without the guest is magnetic, and the guest can change its moments. The clean Rh parts more easily within itself, so this isn't where the joint would break, and its own atoms may also gain by staying on the other face. ", "r²SCAN": -2.87, "PBEsol": -3.57}, {"member": "F", "note": "In r²SCAN, PBEsol and RPBE, on the faces, the cell without the guest is magnetic, and the guest can change its moments. The clean Rh parts more easily within itself, so this isn't where the joint would break, and its own atoms may also gain by staying on the other face. ", "r²SCAN": -4.32, "PBEsol": -4.73}, {"member": "Mg", "note": "In r²SCAN, PBEsol and RPBE, on the faces, the cell without the guest is magnetic, and the guest can change its moments. The clean Rh parts more easily within itself, so this isn't where the joint would break, and its own atoms may also gain by staying on the other face. "}, {"member": "Al", "note": "In r²SCAN, PBEsol and RPBE, on the faces, the cell without the guest is magnetic, and the guest can change its moments. The clean Rh parts more easily within itself, so this isn't where the joint would break, and its own atoms may also gain by staying on the other face. "}, {"member": "Si", "note": "In PBEsol, at the interface, there's no value. Another form or spin state lies over 0.05 eV below r²SCAN's lowest there, in that method. In r²SCAN, PBEsol and RPBE, on the faces, the cell without the guest is magnetic, and the guest can change its moments. The clean Rh parts more easily within itself, so this isn't where the joint would break, and its own atoms may also gain by staying on the other face. "}, {"member": "P", "note": "In r²SCAN, PBEsol and RPBE, on the faces, the cell without the guest is magnetic, and the guest can change its moments. The clean Rh parts more easily within itself, so this isn't where the joint would break, and its own atoms may also gain by staying on the other face. ", "PBEsol": -1.43}, {"member": "S", "note": "In r²SCAN, PBEsol and RPBE, on the faces, the cell without the guest is magnetic, and the guest can change its moments. The clean Rh parts more easily within itself, so this isn't where the joint would break, and its own atoms may also gain by staying on the other face. ", "r²SCAN": -2.73, "PBEsol": -3.09}, {"member": "Cl", "note": "In r²SCAN, PBEsol and RPBE, on the faces, the cell without the guest is magnetic, and the guest can change its moments. The clean Rh parts more easily within itself, so this isn't where the joint would break, and its own atoms may also gain by staying on the other face. ", "r²SCAN": -4.97, "PBEsol": -5.02, "RPBE": -4.96}, {"member": "Ti", "note": "In r²SCAN, PBEsol and RPBE, on the faces, the cell without the guest is magnetic, and the guest can change its moments. The clean Rh parts more easily within itself, so this isn't where the joint would break, and its own atoms may also gain by staying on the other face. ", "r²SCAN": 2.47, "PBEsol": 2.26}, {"member": "Mn"}, {"member": "Co"}, {"member": "Ni", "note": "In r²SCAN, PBEsol and RPBE, on the faces, the cell without the guest is magnetic, and the guest can change its moments. The clean Rh parts more easily within itself, so this isn't where the joint would break, and its own atoms may also gain by staying on the other face. "}, {"member": "Cu", "note": "In r²SCAN, PBEsol and RPBE, on the faces, the cell without the guest is magnetic, and the guest can change its moments. The clean Rh parts more easily within itself, so this isn't where the joint would break, and its own atoms may also gain by staying on the other face. ", "PBEsol": 0.0}, {"member": "Zn", "note": "In r²SCAN, PBEsol and RPBE, on the faces, the cell without the guest is magnetic, and the guest can change its moments. The clean Rh parts more easily within itself, so this isn't where the joint would break, and its own atoms may also gain by staying on the other face. "}, {"member": "Zr", "note": "In r²SCAN, PBEsol and RPBE, on the faces, the cell without the guest is magnetic, and the guest can change its moments. The clean Rh parts more easily within itself, so this isn't where the joint would break, and its own atoms may also gain by staying on the other face. ", "r²SCAN": 2.51, "PBEsol": 2.17}, {"member": "Mo", "note": "In r²SCAN, PBEsol and RPBE, on the faces, the cell without the guest is magnetic, and the guest can change its moments. The clean Rh parts more easily within itself, so this isn't where the joint would break, and its own atoms may also gain by staying on the other face. ", "r²SCAN": 2.36, "PBEsol": 2.38}, {"member": "Ru", "note": "In r²SCAN, PBEsol and RPBE, on the faces, the cell without the guest is magnetic, and the guest can change its moments. The clean Rh parts more easily within itself, so this isn't where the joint would break, and its own atoms may also gain by staying on the other face. "}, {"member": "Ag", "note": "In r²SCAN, PBEsol and RPBE, on the faces, the cell without the guest is magnetic, and the guest can change its moments. The clean Rh parts more easily within itself, so this isn't where the joint would break, and its own atoms may also gain by staying on the other face. "}, {"member": "Sn", "note": "In r²SCAN, PBEsol and RPBE, on the faces, the cell without the guest is magnetic, and the guest can change its moments. The clean Rh parts more easily within itself, so this isn't where the joint would break, and its own atoms may also gain by staying on the other face. "}, {"member": "Ta", "note": "In r²SCAN, PBEsol and RPBE, on the faces, the cell without the guest is magnetic, and the guest can change its moments. The clean Rh parts more easily within itself, so this isn't where the joint would break, and its own atoms may also gain by staying on the other face. ", "r²SCAN": 3.8, "PBEsol": 3.62}, {"member": "W", "note": "In r²SCAN, PBEsol and RPBE, on the faces, the cell without the guest is magnetic, and the guest can change its moments. The clean Rh parts more easily within itself, so this isn't where the joint would break, and its own atoms may also gain by staying on the other face. ", "PBEsol": 3.63}]}]}